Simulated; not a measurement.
{"formula": "C28H26Mn2N4O10", "space_group": "P-1", "property": "magnetic ground state among collinear orders", "method": {"name": "r²SCAN+rVV10", "program": "dft", "known_error": "On insulators without a U in our tests, it told rightly whether a magnet has a net moment or is an antiferromagnet in 124 of 135, missed measured ordered moments by 0.4 μB on average, and gave an order to 9 of 22 that really have none. Its competing phases and elements may have used one too. Put on one zero, their energies agreed within 0.13 meV per atom in nine of ten, but about one magnetic run in fifty ended in another state."}, "notes": ["The formula unit of a net moment is MnC₁₄O₅N₂H₁₃.", "The moments are spins alone, and a site's is that within a sphere whose radius is about 0.4 of its atom's shortest bond.", "Without a U, the gap in r²SCAN+rVV10 of a compound with moments on an open d shell can be several times too narrow."], "caution": "Some of these results are doubtful; see the notes after them.", "structure": {"cell": {"a": 7.525, "b": 9.782, "c": 10.409, "alpha": 77.48, "beta": 67.97, "gamma": 67.88}, "sites": [["N", "2i", 0.1022, 0.0763, 0.1817], ["N", "2i", 0.3926, 0.8396, 0.0638], ["H", "2i", 0.0795, 0.8169, 0.6404], ["H", "2i", 0.167, 0.5847, 0.025], ["H", "2i", 0.1004, 0.206, 0.8543], ["H", "2i", 0.1364, 0.4902, 0.6725], ["H", "2i", 0.1565, 0.3711, 0.4172], ["H", "2i", 0.1613, 0.0825, 0.4812], ["H", "2i", 0.265, 0.5933, 0.7641], ["H", "2i", 0.3081, 0.5081, 0.5052], ["H", "2i", 0.2925, 0.4149, 0.1644], ["H", "2i", 0.314, 0.0221, 0.7653], ["H", "2i", 0.38, 0.9517, 0.4539], ["H", "2i", 0.4337, 0.2091, 0.3266], ["H", "2i", 0.4127, 0.369, 0.9109], ["Mn", "2i", 0.2645, 0.8682, 0.2862], ["C", "2i", 0.0484, 0.6706, 0.3841], ["C", "2i", 0.0431, 0.8079, 0.7525], ["C", "2i", 0.091, 0.6779, 0.9655], ["C", "2i", 0.0743, 0.4236, 0.5145], ["C", "2i", 0.0603, 0.2031, 0.9657], ["C", "2i", 0.1445, 0.683, 0.822], ["C", "2i", 0.1542, 0.0809, 0.0425], ["C", "2i", 0.2216, 0.4371, 0.5754], ["C", "2i", 0.313, 0.9484, 0.9772], ["C", "2i", 0.3732, 0.2896, 0.6047], ["C", "2i", 0.3756, 0.934, 0.8355], ["C", "2i", 0.4017, 0.3102, 0.1265], ["C", "2i", 0.4809, 0.197, 0.2165], ["C", "2i", 0.4686, 0.2863, 0.987], ["O", "2i", 0.0502, 0.7815, 0.431], ["O", "2i", 0.1468, 0.6372, 0.2632], ["O", "2i", 0.2472, 0.9892, 0.4387], ["O", "2i", 0.389, 0.1772, 0.5564], ["O", "2i", 0.4755, 0.2912, 0.6776]], "relaxed_in": "r²SCAN+rVV10", "starting_structure": "a measured one from the Crystallography Open Database"}, "values": {"magnetic_order": "ferromagnetic", "kind_of_order_is_decided_in_this_method": false, "net_moment_μB_per_formula_unit": 5.0, "magnetisation_T": 0.18, "site_moments_μB": {"Mn": 4.06}, "list_of_orders": [{"order": "spins opposed in all of the Mn–Mn pairs at 5.12 Å, none at 7.52 Å and all at 7.94 Å", "energy_meV_per_magnetic_atom": -0.1}, {"order": "spins opposed in all of the Mn–Mn pairs at 5.12 Å, none at 7.52 Å and none at 7.94 Å", "energy_meV_per_magnetic_atom": -0.1}, {"order": "spins opposed in all of the Mn–Mn pairs at 5.12 Å, all at 7.52 Å and none at 7.94 Å", "energy_meV_per_magnetic_atom": -0.1}, {"order": "spins opposed in none of the Mn–Mn pairs at 5.12 Å, all at 7.52 Å and none at 7.94 Å", "energy_meV_per_magnetic_atom": 0.0}, {"order": "parallel spins", "energy_meV_per_magnetic_atom": 0}]}, "ground_state": {"method": "r²SCAN+rVV10", "program": "dft", "energy_above_hull_meV_per_atom": 168}, "notes_on_the_results": {"notes": ["By their coarse meshes of k-points, the list's energies can be several meV off.", "The lowest orders that were compared lie within 1 meV per magnetic atom of each other, so in this method the crystal would order only below about 10 K, if at all, unless other pairs of spins couple more strongly.", "The magnetic order is undecided, since the lowest states are too close to rank with confidence. One of them has opposed spins and no net moment, and the values are for another.", "No state is clearly lower than this one, of those found from 16 collinear starts. The list's distances and energies, per Mn, are from rougher runs with fewer k-points, on the structure relaxed from parallel spins. With the full k-points, and relaxed only where that promised a gain, the best other state lies 0.1 meV per Mn lower. That is so slight that parallel spins are shown by convention. In the rougher runs, an opposed order at +0.3 meV per Mn has a gap in r²SCAN+rVV10 that is 0.08 eV wider than parallel spins'. The list leaves out further states, from 0.0 up."]}}